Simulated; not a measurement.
{"formula": "TiWN2", "space_group": "P4/mmm", "property": "pair of antisites", "of": {"defect": "Ti and W on each other's sites", "charge": 0}, "method": {"name": "r²SCAN supercell, relaxed in a fixed cell", "program": "dft", "known_error": "It wasn't checked against measurement; in seven tests a larger cell changed it by up to 0.34 eV, and may change it by more where the two atoms aren't neighbours or leave their sites."}, "notes": ["The values leave out spin–orbit coupling."], "values": {"energy_to_exchange_two_nearby_atoms_eV": null}, "structure": {"cell": {"a": 3.027, "c": 4.275}, "sites": [["Ti", "1a", 0, 0, 0], ["W", "1d", 0.5, 0.5, 0.5], ["N", "1b", 0, 0, 0.5], ["N", "1c", 0.5, 0.5, 0]], "relaxed_in": "r²SCAN", "starting_structure": "an ordered model of a disordered alloy, made by putting other elements into a structure from the Materials Project or the Crystallography Open Database and relaxing it with the learned potential PET-OMat"}, "ground_state": {"method": "r²SCAN", "program": "dft", "energy_above_hull_meV_per_atom": 317, "magnetic_order": "none"}, "notes_on_the_results": {"notes": ["Its energy isn't settled. The crystal itself has a lower form, into which the defect lets it relax. With both atoms back on their own sites, the supercell of 72 atoms relaxes to 98 meV per atom under the crystal, or 7.03 eV in all. There W has moved furthest, by 0.31 Å, and to within 0.1 Å the space group is P1. The electrons or holes that it frees crowd the bands of so small a supercell, which can make its energy far too high. In a supercell of 72 atoms that repeats every 9.6 Å, the calculation gave −0.30 eV for the exchange of Ti–W (3.02 Å). The swap is set against the supercell relaxed without it, which lies 7.03 eV under the undistorted crystal. A lone swap's energy in this crystal may be very different, so nothing here counts as a value. A learned potential (PET-OMat) finds the crystal itself ready to distort, as DFT does, so DFT started from the undistorted crystal. Other minima weren't looked for, and one may be lower."]}, "run_times": {"this_property": ["The learned potential PET-OMat, relaxations of a supercell with an antisite pair (72 atoms, 1 defect position): 29 s on 16 vCPUs (AMD EPYC).", "r²SCAN relaxation in a fixed cell, 2 runs (72 atoms, 3×3×3 k-mesh): 2.0 min (13 steps) and 2.1 min (12 steps) on 16 vCPUs (AMD EPYC).", "r²SCAN single point, 2 runs (72 atoms): 5 s (3×3×3 k-mesh, spin-polarised) and 9 s (6×6×6 k-mesh) on one H100 GPU.", "r²SCAN single point, 3 runs: from 35 s (4 atoms, 3,888 k-points) to 3.6 min (72 atoms, 6×6×6 k-mesh) on 16 vCPUs, summing to 5.5 min.", "r²SCAN single point (4 atoms, 486 k-points): 16 s on 4 vCPUs (Intel Xeon Platinum 8259CL).", "Together these used 2.7 vCPU-hours and 14 s of an H100.", "Its runs, timed or not, include those on the perfect crystal."]}}